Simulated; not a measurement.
{"formula": "GaZr6N4", "space_group": "Cmcm", "property": "orbital make-up of the electronic states", "method": {"name": "r²SCAN, with Löwdin's projections of the states", "program": "our DFT code", "known_error": "In our tests on 61 crystals, our DFT code and VASP agreed within 0.05 eV on a centre and 1 point on a share nine times in ten, but another choice of orbitals often changes a share by 10 to 60% of itself, and typically moves a centre by 0.1 eV, or by 0.3 for an early metal's d and 0.7 for a metal's p."}, "notes": ["Our DFT code projects the states on free atoms' orbitals, made orthogonal by Löwdin's method, and our own script averages over energy, so counts and shares are approximate.", "A shell's centre is the mean energy of the middle 80% of its filled states, over all its element's atoms, and its marks are the means around their 10% and 90% points. Its count includes its share of the bonds, so a formally empty shell has one too.", "What a shell has below the lowest energy that is counted, as in the 2s bands of N, O and F, is left out, so its count can be short.", "Energies are from the Fermi level, and states are counted down to −12 eV, or −17 for Ga 4s. A shell may have gaps between its marks, so its centre is a mean and needn't be a level. Weight in a distant band can pull a mark far out, and the centre too.", "Densities of states are of both spins, and are converged to about 5%, except beside narrow peaks and in dips. Those at the Fermi level are averaged over about 0.1 eV, so beside a steep edge they take in its tail.", "The rest of the states lies in shells that aren't named, such as most elements' outer s, or in no orbital, as between the atoms. Most metals' empty p shells aren't projected on, so their neighbours' counts and shares take in part of that weight."], "values": {"filled_shells": {"Ga 4s": {"electrons_per_atom": 1.1, "centre_eV": -7.04, "lower_mark_eV": -8.1, "upper_mark_eV": -4.7}, "Ga 4p": {"electrons_per_atom": 2.4, "centre_eV": -2.46, "lower_mark_eV": -4.6, "upper_mark_eV": -1.3}, "Zr 4d": {"electrons_per_atom": 2.7, "centre_eV": -3.2, "lower_mark_eV": -6.2, "upper_mark_eV": -0.5}, "N 2p": {"electrons_per_atom": 4.1, "centre_eV": -5.22, "lower_mark_eV": -6.4, "upper_mark_eV": -4.0}}, "states_at_the_fermi_level_per_eV_per_atom": 0.43, "mean_states_per_eV_per_atom_in_ranges_from_the_fermi_level": {"−1.5 to 0 eV": 0.35, "−0.3 to 0 eV": 0.38, "0 to 0.3 eV": 0.47, "0 to 1.5 eV": 0.44}, "shares_at_the_fermi_level_percent": {"Zr 4d": 82, "N 2p": 10, "Ga 4p": 3, "the rest": 4}, "states_at_the_fermi_level_per_eV_per_atom_of_its_element": {"Ga 4s": 0.006, "Ga 4p": 0.16, "Zr 4d": 0.65, "N 2p": 0.12}}, "structure": {"cell": {"a": 3.341, "b": 10.996, "c": 17.148}, "sites": [["Ga", "4c", 0, 0.1609, 0.25], ["Zr", "4a", 0, 0, 0], ["Zr", "4c", 0, 0.8541, 0.25], ["Zr", "8f", 0, 0.2767, 0.0809], ["Zr", "8f", 0, 0.4625, 0.6491], ["N", "8f", 0, 0.0933, 0.6201], ["N", "8f", 0, 0.3613, 0.538]], "relaxed_in": "r²SCAN", "starting_structure": "a calculated one from the Alexandria database"}, "ground_state": {"method": "r²SCAN", "program": "our DFT code", "energy_above_hull_meV_per_atom": 46, "magnetic_order": "none"}, "notes_on_the_results": {"notes": ["Within 1.5 eV of the Fermi level the density of states, per eV and atom and averaged over about 0.1 eV, is highest (0.59) at +0.30 eV. Within 1.5 eV of the Fermi level it is lowest (0.25) at −0.50 eV."]}, "run_times": {"this_property": ["Our DFT code, r²SCAN single point with density of states (22 atoms, 363 k-points, 1,764-point k-mesh for the density of states): 4.6 min on 16 vCPUs (Intel Xeon)."]}}